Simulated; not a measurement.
{"step": "Co(iPr-amd)* → Co(CH3CH(CH2)NC(CH3)NCH(CH3)CH3)* + H*", "abbreviations": {"iPr-amd": "N,N'-diisopropylacetamidinate, C8H17N2"}, "face": "CoSi(100)", "about": "Part of a network of reactions for the thermal atomic layer deposition of CoSi on itself. The slab was cut from the crystal at rev-vdW-DF2's lattice (a = 4.419 Å), and is 7.5 Å thick, with its lowest 50% of atoms held and Co and Si outermost. In rev-vdW-DF2 it had the lowest surface energy, by only 1 to 3%, of 29 endings of 6 low-index faces that aren't polar, each in its smallest cell, at chemical potentials midway between those of the film's equilibria with its two neighbouring solids. In rev-vdW-DF2's tests of this slab with Cl, CO and an adatom, a finer k-mesh than the energies' moved an energy of adsorption by up to 0.008 eV (0.5%), a wider cell (where the site was the same) by 0.005 eV (0.3%), and more held layers by 0.01 eV (0.7%), where the percentages are of those energies' mean size. The clean slab has no moment in rev-vdW-DF2, but r²SCAN+rVV10 has a magnetic state that is 20 meV an atom lower, which isn't used.", "method": "Plane-wave PAW DFT in our DFT code. rev-vdW-DF2 made the structures and vibrations, from starts that learned potentials proposed, and r²SCAN+rVV10, optB88-vdW and RPBE are single points on those structures. optB88-vdW is close kin to rev-vdW-DF2, so their agreement shows little, and RPBE has no dispersion, so it binds large fragments too weakly. A star marks what is adsorbed. Each fragment is alone in its cell on a clean face, where a film that grows is crowded and rough. Energies are electronic, with no zero-point energy unless they say so. The slab is Co64Si64, with its lowest 64 atoms held, in a cell of 1.56 nm² by 25 Å, with a dipole correction. Its k-mesh is 2×2 shifted for structures and 2×2 shifted for energies, which are extrapolated from a Gaussian smearing of 0.2 eV. Each energy had a search for lower electronic states. rev-vdW-DF2's also tested for a magnet, and the other methods have spin only where it found one. Wavenumbers are with the slab held still, so by the reduced mass the stretch of a bond to one of its atoms is too low, by up to about half where that atom is much the lighter. Reactants and products are each at their lowest found, and apart, from runs that aren't among those timed here. Atoms count as bonded within 1.22 times the sum of their covalent radii plus 0.1 Å, and hollows of different stacking aren't told apart.", "search": "The learned potential PET-MAD began 18 scans and 40 guesses with the bonds half made, and refined the lowest, which it also tried at 24 other places. Another learned potential climbed from 32 copies of the lowest tops. DFT tried 4 of the lowest paths, and a lower one may exist. Moves between sites and conformers are taken to be faster than the step. One calculator jumped between all these structures, which is the likely cause of any warning on its trajectory's energy.", "known_errors": ["Against 15 barriers of small molecules on Ru, Rh, Ir and NiAl, derived from measurements (three are those of functionals that match molecular beams, one of them RPBE), the mean absolute error was 0.41 eV (46% of the mean size) in rev-vdW-DF2, 0.50 (55%) in r²SCAN+rVV10, 0.35 (39%) in optB88-vdW and 0.16 (18%) in RPBE. On average rev-vdW-DF2 put the 7 from the gas 0.56 eV (77%) too low, the 5 splittings on the surface 0.29 eV (31%) too low and the 3 recombinations 0.28 eV (22%) too high. In rev-vdW-DF2, 29 differences between them of over 0.2 eV (0.87 on average) were 58% off, and 86% had the right sign. So rev-vdW-DF2 missed our pass mark (0.2 eV and 25%, with differences under 50% off and 85% right in sign). RPBE met it. Trends between faces are barely tested. No measured case had a halogen, a precursor or a large ligand, or was on Mo or a silicide.", "In all 26 whole reactions that were checked against tabulated enthalpies (of metal halides, carbonyls and RuO₄), all four methods put the way from the gaseous precursor to the film too far uphill, by a mean 1.6 to 1.9 eV a molecule (47% to 57% of the mean size). Their spread doesn't show this error, and how it's shared among the steps is unknown.", "A random 162 steps were searched again on PET-MAD alone, about three times as hard and from another seed. In rev-vdW-DF2 its top was over 0.1 eV lower (about 14% of a typical barrier) in 24, and that much higher in 11. Only 10 of the lower ones were converged saddles that lead to the products, and those were at most 0.5 eV lower.", "As a test of the program alone, VASP made r²SCAN+rVV10 single points on the same structures for 1099 steps of smaller fragments without spin. Its barriers differed from our DFT code's by a mean 0.004 eV (0.6% of their mean size), and by at most 0.03."], "outcome": "The top is a saddle that was converged on DFT's forces, with a negative curvature along its mode. DFT relaxations from its two sides gave the structures before and after it. Those could stop at 0.05 eV/Å, so either may be a shelf and no true minimum.", "top_above_the_reactants_eV": {"rev-vdW-DF2": 1.0, "r²SCAN+rVV10": 0.98, "optB88-vdW": 1.11, "RPBE": 1.15, "range": "0.17 eV, 16% of their mean size (0.13 eV without RPBE)"}, "reaction_energy_eV": {"rev-vdW-DF2": 0.05, "r²SCAN+rVV10": -0.02, "optB88-vdW": 0.1, "RPBE": 0.12, "range": "0.14 eV, of values near zero (0.12 eV without RPBE)", "signs": "too near zero to tell"}, "rates": {"about": "By transition-state theory, at kT/h over the highest in free energy of the top and the two sides, with no tunnelling, diffusion or count of equivalent paths. Where two fragments meet, a constant is per site, and is to be multiplied by both coverages. The adsorbate's atoms vibrate harmonically on a rigid slab, with imaginary modes and those under 50 cm⁻¹ raised to that, which understates the entropy of what is loosely bound.", "°C": [200, 300, 400], "forward": {"rev-vdW-DF2_zero_point_change_to_the_top_eV": -0.19, "rev-vdW-DF2_prefactor_over_the_top_at_300_°C_per_s": "1.5e+13", "log10_rate_constant_per_s": {"rev-vdW-DF2": [4.5, 6.1, 7.2], "r²SCAN+rVV10": [4.7, 6.3, 7.4], "optB88-vdW": [3.3, 5.1, 6.4], "RPBE": [2.9, 4.8, 6.1], "range": [1.8, 1.5, 1.3], "range_without_RPBE": [1.4, 1.2, 1.0]}}, "backward": {"rev-vdW-DF2_zero_point_change_to_the_top_eV": -0.02, "rev-vdW-DF2_prefactor_over_the_top_at_300_°C_per_s": "3.4e+13", "log10_rate_constant_per_s": {"rev-vdW-DF2": [3.6, 5.4, 6.6], "r²SCAN+rVV10": [3.0, 4.9, 6.3], "optB88-vdW": [3.0, 4.9, 6.2], "RPBE": [2.7, 4.7, 6.0], "range": [0.9, 0.7, 0.6], "range_without_RPBE": [0.6, 0.5, 0.4]}}}, "in_rev-vdW-DF2": {"apart": {"Co(iPr-amd)*": "Co to 3 Co and 2 Si; N to 1 Co; N to 1 Si", "Co(CH3CH(CH2)NC(CH3)NCH(CH3)CH3)*": "Co to 3 Co and 2 Si; C to 1 Si; N to 1 Co", "H*": "H to 1 Co and 1 Si"}, "along_the_path": {"before": {"eV_against_the_top_on_the_structures_mesh": -0.87, "parting_C10–H11_Å": 1.11, "bonded": "Co to 3 Co and 2 Si; N to 1 Co"}, "top": {"eV_against_the_top_on_the_structures_mesh": 0.0, "parting_C10–H11_Å": 1.66, "bonded": "Co to 3 Co and 2 Si; C to 1 Co; H to 1 Co; N to 1 Co"}, "after": {"eV_against_the_top_on_the_structures_mesh": -0.12, "parting_C10–H11_Å": 2.14, "bonded": "Co to 3 Co and 2 Si; C to 1 Co; H to 2 Co; N to 1 Co"}}, "at_the_top": {"bonds_to_the_slab_Å": {"Co1–Si(s)": [2.16, 2.19], "Co1–Co(s)": [2.55, 2.63, 2.63], "C10–Co(s)": [2.1], "H11–Co(s)": [1.52], "N18–Co(s)": [1.96]}, "own_bonds_Å": {"Co1–C6": 2.34, "C2–C6": 1.49, "Co1–N7": 1.88, "C6–N7": 1.3, "N7–C8": 1.46, "C8–C10": 1.52, "C8–C14": 1.53, "Co1–N18": 2.02, "C6–N18": 1.43, "N18–C19": 1.49, "C19–C21": 1.53, "C19–C25": 1.53}, "bader_charge_e": -0.57, "bader_charges_e": {"Co1": -0.01, "C2": 0.0, "C6": 0.92, "N7": -1.13, "C8": 0.36, "C10": -0.16, "C14": 0.02, "N18": -1.01, "C19": 0.34, "C21": 0.02, "C25": 0.02}, "work_function_eV": {"clean": 4.79, "with_it": 3.9}, "d_band_centre_of_the_bonded_atoms_when_clean_eV": -1.15, "largest_move_of_a_slab_atom_Å": 0.23, "wavenumbers_cm-1": "851i 50 60 61 71 86 113 127 152 169 178 199 209 231 237 248 256 266 280 321 349 398 412 425 458 466 552 576 599 653 736 784 832 870 896 909 919 942 969 994 998 1046 1098 1104 1116 1126 1149 1170 1204 1272 1275 1300 1318 1333 1342 1350 1362 1391 1405 1412 1425 1429 1437 1440 1441 1450 1543 1803 2808 2859 2903 2918 2933 2936 2941 2983 2984 2999 3004 3007 3009 3013 3023 3060", "structure_Å": "Co1 0.00 0.00 1.11; C2 1.15 -2.93 3.15; H3 0.45 -3.77 3.16; H4 1.57 -2.78 4.15; H5 1.99 -3.20 2.47; C6 0.49 -1.69 2.66; N7 1.03 -0.50 2.61; C8 2.38 -0.10 3.02; H9 3.07 -0.95 2.85; C10 2.79 1.08 2.15; H11 3.67 0.63 0.81; H12 3.81 1.40 2.44; H13 2.13 1.94 2.32; C14 2.38 0.25 4.51; H15 2.09 -0.61 5.13; H16 1.68 1.08 4.70; H17 3.38 0.57 4.82; N18 -0.78 -1.64 2.00; C19 -1.96 -1.60 2.92; H20 -2.81 -1.33 2.26; C21 -1.85 -0.50 3.97; H22 -1.67 0.48 3.51; H23 -2.79 -0.45 4.54; H24 -1.03 -0.70 4.69; C25 -2.27 -2.97 3.52; H26 -3.24 -2.94 4.03; H27 -2.30 -3.74 2.74; H28 -1.51 -3.26 4.27; Co(s) -1.57 0.21 -0.88; Si(s) 0.63 -0.76 -0.81; Si(s) 0.02 1.94 0.09; Co(s) 2.32 0.76 0.13; Co(s) -0.88 -2.29 0.16"}}, "notes": ["Whatever has over nine atoms other than H is in a wider cell than the rest. Each energy is taken against its own cell's clean slab."], "doubts": ["Some of these results are doubtful; see the notes after them."], "notes_on_the_results": {"doubts": ["Co(iPr-amd)* has a moment, but r²SCAN+rVV10 would make the whole slab a magnet. So that method ran without spin, and its energy includes rev-vdW-DF2's change with spin, of -0.00 eV.", "Co(CH3CH(CH2)NC(CH3)NCH(CH3)CH3)* has a moment, but r²SCAN+rVV10 would make the whole slab a magnet. So that method ran without spin, and its energy includes rev-vdW-DF2's change with spin, of -0.00 eV."]}, "run_times": ["a search for a fragment's poses with the learned potential PET-MAD (156 atoms): 2,468 s on 16 vCPUs (Intel Xeon).", "a search for a step's saddles with the learned potential PET-MAD (156 atoms): 1,131 s on 16 vCPUs (AMD EPYC).", "rev-vdW-DF2 search for a saddle and its ends in our DFT code, with the learned potential PET-MAD choosing the steps, 2 runs (156 atoms): 2,670 to 3,367 s each on 16 vCPUs (AMD EPYC).", "rev-vdW-DF2 relaxation of a slab in our DFT code (128 atoms): 64 s on 16 vCPUs (AMD EPYC).", "rev-vdW-DF2 single point on a slab in our DFT code, with a search for lower electronic states, 3 runs (128 to 156 atoms): 55 to 2,132 s each on 16 vCPUs (AMD EPYC).", "r²SCAN+rVV10 single point on a slab in our DFT code, with a search for lower electronic states, 2 runs (128 to 156 atoms): 196 to 316 s each on 16 vCPUs (AMD EPYC, Intel Xeon).", "optB88-vdW single point on a slab in our DFT code, with a search for lower electronic states, 2 runs (128 to 156 atoms): 63 to 129 s each on 16 vCPUs (AMD EPYC).", "RPBE single point on a slab in our DFT code, with a search for lower electronic states, 2 runs (128 to 156 atoms): 44 to 131 s each on 16 vCPUs (AMD EPYC, Intel Xeon).", "searches for saddles and their ends with a learned potential, and not DFT (156 atoms): 40 s on one shared H100.", "rev-vdW-DF2 force constants of an adsorbate by finite differences in our DFT code, 5 runs (156 atoms): 871 to 3,122 s each on 16 vCPUs (AMD EPYC, Intel Xeon)."]}